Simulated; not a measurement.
{"formula": "Al2(HPO3)3", "space_group": "P6_3/m", "property": "spin–orbit splittings at the band edges", "method": {"name": "r²SCAN with spin–orbit coupling", "program": "dft", "known_error": "In our tests on 11 semiconductors with no atom heavier than tellurium, r²SCAN's split-off energies were typically 5% under the measured ones (in Carrier and Wei, arXiv:cond-mat/0403409), while its gaps are usually too narrow, and its spin splittings have had only one test against measurement (Sakano et al., arXiv:1205.3005)."}, "notes": ["The bands, and so the gap, were made self-consistent with spin–orbit coupling, with no atom moved.", "The crystal has an inversion, which with time reversal keeps every level twofold, so no band's spins are split.", "The remaining notes are on the crystal's structure and ground state.", "The gap in r²SCAN is typically 20 to 30% too narrow, by our tests."], "values": {"r²SCAN_gap_without_the_coupling_eV": 7.27, "r²SCAN_gap_with_the_coupling_eV": 7.27, "valence_top_at": "M", "conduction_bottom_at": "Γ", "valence_spin_splitting_meV": 0, "valence_spin_splitting_coefficient_α_eV_Å": 0, "conduction_spin_splitting_meV": 0, "conduction_spin_splitting_coefficient_α_eV_Å": 0}, "structure": {"cell": {"a": 7.879, "c": 7.105}, "sites": [["Al", "4f", "1/3", "2/3", 0.0555], ["H", "6h", 0.0151, 0.1764, 0.25], ["P", "6h", 0.3612, 0.0495, 0.25], ["O", "6h", 0.1368, 0.5175, 0.25], ["O", "12i", 0.1654, 0.7216, 0.571]], "relaxed_in": "r²SCAN", "starting_structure": "a calculated one from the Open Quantum Materials Database"}, "ground_state": {"method": "r²SCAN", "program": "dft", "energy_above_hull_meV_per_atom": 0, "magnetic_order": "none"}, "notes_on_the_results": {"notes": ["Without the coupling, neither edge is a threefold level that lies clear of the other bands, so no split-off energy is given."]}, "run_times": {"this_property": ["r²SCAN+SOC single point with band energies (34 atoms, 36 k-points, with a search for the band edges over many further k-points): 28 s on 16 vCPUs (Intel Xeon)."]}}